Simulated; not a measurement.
{"formula": "Li3Dy2HoSe6", "space_group": "C2/m", "property": "effective masses", "method": {"name": "r²SCAN without spin–orbit coupling or phonons, as the bare bands' conductivity masses, averaged over each edge's carriers at 300 K", "program": "Our DFT code and BoltzTraP2 26.3.1", "known_error": "We have no test with 4f electrons in the core, and in our tests against HSE06 with spin–orbit coupling, r²SCAN's mean masses were 8% off for the electrons of 12 semiconductors and 13% off for the holes of nine, which were mostly too light."}, "notes": ["A carrier's mass is the harmonic mean over directions.", "The distance to the next band is the least at one k-point, among the states within 0.1 eV of the edge.", "Real 4f levels, which are left out, can lie within the gap, and then take the place of a band edge.", "Coordinates of k are in the reciprocal axes of the conventional cell.", "The remaining notes are on the crystal's structure and ground state.", "Dy and Ho are calculated as trivalent, with their 4f electrons held in the core, so those moments and levels are left out. Their PAW files are pslibrary's, regenerated with an added f projector that was set by agreement with VASP.", "The gap in r²SCAN is typically 20 to 30% too narrow, by our tests."], "values": {"electron_mass_mₑ": 0.44, "electron_masses_by_direction_mₑ": {"along b": 0.4, "along a": 0.41, "normal to the ab plane": 0.54}, "electron_density_of_states_mass_mₑ": 1.1, "effective_density_of_conduction_states_at_300_K_per_cm3": 3.1e+19, "conduction_bottom_at": "zone-boundary point k = (0, 1, 0)", "distance_to_the_next_conduction_band_eV": 0.57, "hole_mass_mₑ": 0.77, "hole_masses_by_direction_mₑ": {"normal to the ab plane": 0.35, "along a": 1.8, "along b": 1.8}, "hole_density_of_states_mass_mₑ": 2.1, "effective_density_of_valence_states_at_300_K_per_cm3": 7.9e+19, "valence_top_at": "near k = (0.12, 0.15, −0.03)", "distance_to_the_next_valence_band_eV": 0.01}, "structure": {"cell": {"a": 7.011, "b": 12.142, "c": 6.894, "beta": 109.82}, "sites": [["Li", "2a", 0, 0, 0], ["Li", "4g", 0, 0.334, 0], ["Dy", "4h", 0, 0.1667, 0.5], ["Ho", "2d", 0, 0.5, 0.5], ["Se", "4i", 0.2514, 0, 0.7508], ["Se", "8j", 0.2501, 0.1661, 0.2489]], "relaxed_in": "r²SCAN", "starting_structure": "a calculated one from the Alexandria database"}, "ground_state": {"method": "r²SCAN", "program": "our DFT code", "energy_above_hull_meV_per_atom": 0, "magnetic_order_without_4f_moments": "none"}, "run_times": {"this_property": ["Our DFT code, r²SCAN single point with band energies, 6 runs (12 atoms, 36 k-points): from 13 s (bands at 64 k-points) to 49 s (bands at 320 k-points) on 16 vCPUs, summing to 2.2 min.", "Our DFT code, r²SCAN single point with band energies (12 atoms, 36 k-points, bands at 1 k-point): 13 s on 4 vCPUs (Intel Xeon).", "BoltzTraP2, band interpolation and Boltzmann transport (12 atoms, 5 bands, 711 irreducible k-points): 24 s on 4 vCPUs (AMD EPYC).", "Together these used 37 vCPU-minutes."]}}